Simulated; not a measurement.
{"formula": "Ti4GaAs", "space_group": "P4/mcc", "property": "relaxed structure and formation energy", "method": {"name": "r²SCAN", "program": "dft", "known_error": "On alloys and other crystals with few anions or none in our tests, it missed measured formation enthalpies by 0.05 eV per atom and volumes by 1.5% on average. Its competing phases and elements may have used any of our builds. Put on one zero, their energies agreed within 0.13 meV per atom in nine of ten, but about one magnetic run in fifty ended in another state."}, "notes": ["A learned potential took the relaxation's first steps, and DFT finished it. No distortion of lower symmetry was looked for, except any that an order of spins or orbitals brings, so the crystal may be unstable against one.", "The hull is built from a list of measured and predicted phases of these elements, in the same method. Most of those were relaxed by a learned potential and then loosely by DFT, which in a few left the potential's cell as it was.", "In our tests the cohesive energies of 22 transition metals missed by 0.4 eV per atom on average, and a compound carries its elements' errors in proportion.", "The states at the Fermi level are averaged over about 0.1 eV.", "Our list of phases has no other structure of this formula, so none was compared."], "structure": {"cell": {"a": 6.161, "c": 5.108}, "sites": [["Ti", "8m", 0.1531, 0.3501, 0], ["Ga", "2a", 0, 0, 0.25], ["As", "2c", 0.5, 0.5, 0.25]], "relaxed_in": "r²SCAN", "before_relaxation": {"source": "a guess, made by putting other elements into a structure that a learned potential had relaxed, and scaling its cell", "space_group": "P4/mcc", "cell": {"a": 6.233, "c": 5.022}, "sites": [["Ti", "8m", 0.1542, 0.3451, 0], ["Ga", "2a", 0, 0, 0.25], ["As", "2c", 0.5, 0.5, 0.25]]}}, "values": {"formation_energy_eV_per_atom": -0.602, "energy_above_hull_meV_per_atom": 100, "cohesive_energy_eV_per_atom": 4.68, "band_gap_eV": 0.0, "states_at_fermi_level_per_eV_per_atom": 0.47, "unenhanced_sommerfeld_coefficient_mJ_per_K2_per_mol_of_atoms": 1.11, "density_g_per_cm3": 5.76, "volume_Å3_per_atom": 16.16, "magnetic_order": "none", "dimensions_of_bonding": 3, "is_polar": false, "nearest_neighbours_Å": {"As–As": 2.55, "Ga–Ga": 2.55, "Ti–Ti": 2.64}, "neighbours": {"Ti": "11 Ti (1 at 2.64 and 10 at 3.08 to 3.33 Å), 2 As at 2.66 Å and 2 Ga at 2.68 Å", "Ga": "2 Ga at 2.55 Å and 8 Ti at 2.68 Å", "As": "2 As at 2.55 Å and 8 Ti at 2.66 Å"}, "lowest_mixture_of_other_formulas": [{"formula": "Ti5Ga3", "space_group": "I4/mcm", "share_of_atoms": 0.444, "formation_energy_eV_per_atom": -0.507, "structure_is_from": "the Materials Project"}, {"formula": "Ti2As", "space_group": "Pnma", "share_of_atoms": 0.333, "formation_energy_eV_per_atom": -0.938, "structure_is_from": "OQMD"}, {"formula": "Ti3As", "space_group": "P4_2/n", "share_of_atoms": 0.222, "formation_energy_eV_per_atom": -0.739, "structure_is_from": "the Materials Project"}], "energy_above_that_mixture_meV_per_atom": 100}, "notes_on_the_results": {"notes": ["The formation energy is relative to ω-Ti (lower in r²SCAN than its usual form), α-Ga and black As (not its usual form).", "No lower state came from starting with parallel spins."]}, "run_times": {"relaxation_and_ground_state": ["The learned potential PET-MAD, first guess at the structure, which DFT may not use (12 atoms): 18 s on 4 vCPUs (AMD EPYC).", "r²SCAN single point, 5 runs (12 atoms): from 13 s (160 k-points, light settings) to 28 s (432 k-points) on 4 vCPUs (Intel Xeon), summing to 1.7 min.", "r²SCAN relaxation, 2 runs (12 atoms): 7 s (180 k-points, 5 steps) and 11 s (432 k-points, 4 steps) on 16 vCPUs.", "r²SCAN single point with band energies (12 atoms, 250 k-points, bands at 115 k-points): 9 s on 16 vCPUs (Intel Xeon).", "Together these used 15 vCPU-minutes."]}}